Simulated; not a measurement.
{"formula": "CsAmW2O8", "space_group": "C2/c", "property": "orbital make-up of the electronic states", "method": {"name": "r²SCAN, with Löwdin's projections of the states", "program": "our DFT code", "known_error": "In our tests on 61 crystals, our DFT code and VASP agreed within 0.05 eV on a centre and 1 point on a share nine times in ten, but another choice of orbitals often changes a share by 10 to 60% of itself, and typically moves a centre by 0.1 eV, or by 0.3 for an early metal's d and 0.7 for a metal's p."}, "notes": ["Our DFT code projects the states on free atoms' orbitals, made orthogonal by Löwdin's method, and our own script averages over energy, so counts and shares are approximate.", "A shell's centre is the mean energy of the middle 80% of its filled states, over all its element's atoms, and its marks are the means around their 10% and 90% points. Its count includes its share of the bonds, so a formally empty shell has one too.", "What a shell has below the lowest energy that is counted, as in the 2s bands of N, O and F, is left out, so its count can be short.", "Energies are from the valence-band top, and states are counted down to −12 eV, or −17 for Cs 5p. A shell may have gaps between its marks, so its centre is a mean and needn't be a level. Weight in a distant band can pull a mark far out, and the centre too.", "In reality the 5f states of Am are much changed by spin–orbit coupling and by correlation, which are left out, so their figures are only a rough guide.", "The shares of the highest filled and the lowest empty state are means over any states that are degenerate with them. Those within 0.3 eV can differ, since a flatter band nearby can outweigh that state.", "The rest of the states lies in shells that aren't named, such as most elements' outer s, or in no orbital, as between the atoms. Most metals' empty p shells aren't projected on, so their neighbours' counts and shares take in part of that weight.", "The empty d shell of Cs isn't projected on, so the other atoms' shares take in part of that weight.", "The d shell of Am is wide enough to take in part of the neighbours' states, so its weight in the filled states can be too high.", "These states are calculated without spin–orbit coupling, which would split Cs 5p and W 5d.", "The remaining notes are on the crystal's structure and ground state.", "Rough estimates, from structures that learned potentials relaxed, put some other structures of this formula higher, and DFT didn't calculate them.", "Nearly all the compounds of Am from which the hull is built are copies of like elements' compounds, so a missing competing phase is likelier than usual.", "A partly filled 5f shell has several states in r²SCAN, and a calculation can end in one that is up to 0.1 eV per atom above the lowest, with another gap and another ranking of the magnetic orders. In our tests against measurement, r²SCAN bound trivalent americium too weakly, by about 0.8 eV for each Am atom, and tetravalent by 0.4. So it can make americium divalent where it really isn't.", "The ground state's moments on americium are the spins alone, without the orbital moments that spin–orbit coupling brings. In trivalent americium, the usual kind, the orbital moment cancels the spin, so americium may really have no moment.", "r²SCAN puts the filled 5f levels of americium too high and the empty ones too low, so the real gap may be much wider than r²SCAN's, as it was by 1.5 to 2 eV in our tests of three dioxides.", "The ground state's band edges weren't searched for again with spin–orbit coupling, so its gap with that may be too wide. The ground state's two gaps alone don't show whether spin–orbit coupling has inverted the bands.", "With spin–orbit coupling a gap in r²SCAN is usually too narrow, unless the bands are inverted, so it needn't be nearer the real one than the gap without.", "r²SCAN can choose the wrong magnetic order, or give one to a crystal that really has none."], "caution": "The crystal's structure or ground state is in some doubt; see the notes after the results.", "structure": {"cell": {"a": 10.877, "b": 10.79, "c": 7.678, "beta": 130.34}, "sites": [["Cs", "4e", 0, 0.1964, 0.25], ["Am", "4e", 0, 0.7733, 0.25], ["W", "8f", 0.191, 0.4975, 0.7267], ["O", "8f", 0.0231, 0.3953, 0.9709], ["O", "8f", 0.1373, 0.0775, 0.7026], ["O", "8f", 0.1842, 0.4348, 0.4311], ["O", "8f", 0.2286, 0.1547, 0.1382]], "relaxed_in": "r²SCAN", "starting_structure": "a guess, made by putting other elements into another crystal's structure, with its cell estimated from like compounds, by learned potentials and a fit to DFT's volumes"}, "values": {"filled_shells": {"Cs 5p": {"electrons_per_atom": 5.9, "centre_eV": -7.16, "lower_mark_eV": -7.7, "upper_mark_eV": -4.8}, "Am 6d": {"electrons_per_atom": 1.1, "centre_eV": -4.52, "lower_mark_eV": -6.9, "upper_mark_eV": -2.4}, "Am 5f": {"electrons_per_atom": 6.2, "centre_eV": -0.52, "lower_mark_eV": -2.2, "upper_mark_eV": -0.1}, "W 5d": {"electrons_per_atom": 3.1, "centre_eV": -5.45, "lower_mark_eV": -6.9, "upper_mark_eV": -3.7}, "O 2p": {"electrons_per_atom": 4.8, "centre_eV": -3.78, "lower_mark_eV": -6.3, "upper_mark_eV": -2.2}}, "shares_within_0.3_eV_of_the_valence_band_top_percent": {"Am 5f": 91, "O 2p": 6, "W 5d": 1, "the rest": 1}, "shares_within_0.3_eV_of_the_conduction_band_bottom_percent": {"Am 5f": 90, "O 2p": 6, "W 5d": 2, "Am 6d": 1, "the rest": 2}, "shares_of_the_highest_filled_state_percent": {"Am 5f": 84, "O 2p": 13, "W 5d": 1, "the rest": 2}, "shares_of_the_lowest_empty_state_percent": {"Am 5f": 90, "O 2p": 4, "W 5d": 3, "Am 6d": 1, "the rest": 2}, "other_spins_edge_below_the_valence_band_top_eV": 1.82, "other_spins_edge_above_the_conduction_band_bottom_eV": 1.65, "top_and_bottom_have_opposite_spins": false}, "ground_state": {"method": "r²SCAN", "program": "our DFT code", "energy_above_hull_meV_per_atom": 0, "magnetic_order": "ferromagnetic", "kind_of_order_is_decided_in_this_method": false}, "notes_on_the_results": {"notes": ["The highest energy at which Cs 5p holds most of the states is −7.08 eV, with no empty range between that and the next filled states.", "The remaining notes are on the crystal's structure and ground state.", "The magnetic order is undecided, since the lowest states are too close to rank with confidence.", "A distortion to a lower symmetry shifts atoms by up to 0.07 Å, which is averaged out in the structure that is given."]}, "run_times": {"this_property": ["Our DFT code, r²SCAN single point with density of states (96 atoms, 60 k-points, 192-point k-mesh for the density of states, spin-polarised): 38 min on 32 vCPUs (Intel Xeon)."]}}